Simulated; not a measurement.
{"formula": "CaScSb", "space_group": "I4/mmm", "property": "orbital make-up of the electronic states", "method": {"name": "r²SCAN+rVV10, with Löwdin's projections of the states", "program": "our DFT code", "known_error": "In our tests on 61 crystals, our DFT code and VASP agreed within 0.05 eV on a centre and 1 point on a share nine times in ten, but another choice of orbitals often changes a share by 10 to 60% of itself, and typically moves a centre by 0.1 eV, or by 0.3 for an early metal's d and 0.7 for a metal's p."}, "notes": ["Our DFT code projects the states on free atoms' orbitals, made orthogonal by Löwdin's method, and our own script averages over energy, so counts and shares are approximate.", "A shell's centre is the mean energy of the middle 80% of its filled states, over all its element's atoms, and its marks are the means around their 10% and 90% points. Its count includes its share of the bonds, so a formally empty shell has one too.", "Energies are from the Fermi level, and states are counted down to −17 eV. A shell may have gaps between its marks, so its centre is a mean and needn't be a level. Weight in a distant band can pull a mark far out, and the centre too.", "Densities of states are of both spins, and are converged to about 5%, except beside narrow peaks and in dips. Those at the Fermi level are averaged over about 0.1 eV, so beside a steep edge they take in its tail.", "The rest of the states lies in shells that aren't named, such as most elements' outer s, or in no orbital, as between the atoms. Most metals' empty p shells aren't projected on, so their neighbours' counts and shares take in part of that weight.", "The empty d shell of Ca is projected on for the shares, and not for the counts.", "The d shells of Ca and Sc are wide enough to take in part of the neighbours' states, so their weight in the filled states and at the Fermi level can be too high.", "These states are calculated without spin–orbit coupling, which would split Sb 5p.", "The remaining notes are on the crystal's structure and ground state.", "r²SCAN+rVV10 can give a metal moments that are too large, or that the real one lacks, and can choose the wrong order."], "caution": "The crystal's structure or ground state is in some doubt; see the notes after the results.", "structure": {"cell": {"a": 4.506, "c": 16.161}, "sites": [["Ca", "4e", 0, 0, 0.1716], ["Sc", "4c", 0, 0.5, 0], ["Sb", "4e", 0, 0, 0.3712]], "relaxed_in": "r²SCAN+rVV10", "starting_structure": "a calculated one, made by putting other elements into a structure from the Materials Project or the Crystallography Open Database and relaxing it with the learned potential PET-OMat"}, "values": {"filled_shells": {"Sc 3d": {"electrons_per_atom": 1.9, "centre_eV": -1.51, "lower_mark_eV": -4.7, "upper_mark_eV": -0.2}, "Sb 5s": {"electrons_per_atom": 1.7, "centre_eV": -9.99, "lower_mark_eV": -10.4, "upper_mark_eV": -8.7}, "Sb 5p": {"electrons_per_atom": 4.6, "centre_eV": -3.15, "lower_mark_eV": -4.4, "upper_mark_eV": -2.1}}, "states_at_the_fermi_level_per_eV_per_atom": 0.49, "mean_states_per_eV_per_atom_in_ranges_from_the_fermi_level": {"−1.5 to 0 eV": 0.44, "−0.3 to 0 eV": 0.35, "0 to 0.3 eV": 0.7, "0 to 1.5 eV": 0.88}, "shares_at_the_fermi_level_percent": {"Sc 3d": 63, "Ca 3d": 22, "Sb 5p": 4, "the rest": 11}, "states_at_the_fermi_level_per_eV_per_atom_of_its_element": {"Ca 3d": 0.31, "Sc 3d": 0.92, "Sb 5s": 0.004, "Sb 5p": 0.059}}, "ground_state": {"method": "r²SCAN+rVV10", "program": "our DFT code", "energy_above_hull_meV_per_atom": 0, "magnetic_order": "ferromagnetic", "kind_of_order_is_decided_in_this_method": false}, "notes_on_the_results": {"notes": ["Within 1.5 eV of the Fermi level the density of states, per eV and atom and averaged over about 0.1 eV, is highest (1.21) at +0.55 eV. It stays above half of that from +0.03 to +1.28 eV. Within 1.5 eV of the Fermi level it is lowest (0.11) at the lower end of that range.", "The remaining notes are on the crystal's structure and ground state.", "The magnetic order is undecided, since the lowest states are too close to rank with confidence."]}, "run_times": {"this_property": ["Our DFT code, r²SCAN+rVV10 single point with density of states, 2 runs (6 atoms, 8×8×8 k-mesh, 15×15×15 k-mesh for the density of states, spin-polarised): 38 to 44 s each on 16 vCPUs (AMD EPYC).", "Of these, the runs added for the analysis of the shells (methods run: r²SCAN+rVV10) used 12 vCPU-minutes.", "Of these, the runs added for the analysis of the Fermi level (methods run: r²SCAN+rVV10) used 10 vCPU-minutes.", "A calculation may also rest on runs that weren't added for it."]}}